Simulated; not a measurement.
{"formula": "NaGaBr4", "space_group": "Pnma", "property": "band gap under pressure", "method": {"name": "r²SCAN+rVV10, from cells of slightly less and more volume with the shape and atoms relaxed, at 0 K", "program": "dft", "known_error": "In our tests of r²SCAN on nine mostly stiff crystals without moments, the gap's dE/d ln V was on average 1.0 eV from the measured one and its dE/dP 7 meV per GPa, though a soft crystal's error per GPa can be many times that."}, "notes": ["The remaining notes are on the crystal's structure and ground state.", "The gap of a halide in r²SCAN+rVV10 is typically 25 to 35% too narrow, by our tests."], "caution": "Some of these results are doubtful; see the notes after them.", "structure": {"cell": {"a": 13.708, "b": 7.376, "c": 7.336}, "sites": [["Na", "4c", 0.153, 0.25, 0.0503], ["Ga", "4c", 0.3992, 0.25, 0.2972], ["Br", "4c", 0.037, 0.25, 0.3854], ["Br", "4c", 0.4476, 0.25, 0.6034], ["Br", "8d", 0.2008, 0.4987, 0.7346]], "relaxed_in": "r²SCAN+rVV10", "starting_structure": "a calculated one from the Materials Project"}, "values": {"gap_slope_with_pressure_meV_per_GPa": -48.7, "gap_slope_with_log_volume_eV": 0.59, "least_direct_gap_slope_with_log_volume_eV": 0.59, "hydrostatic_bulk_modulus_GPa": 12.2}, "ground_state": {"method": "r²SCAN+rVV10", "program": "dft", "energy_above_hull_meV_per_atom": 0, "band_gap_eV": 4.04, "magnetic_order": "none"}, "notes_on_the_results": {"notes": ["With 2% less and more volume (steps of 0.02 in ln V), and the shape and atoms relaxed, the pressure changes by +0.26 and −0.23 GPa, which is a bulk modulus of 12.2 GPa. Each 1% of volume changes a by 0.25%, b by 0.30% and c by 0.45%.", "The r²SCAN+rVV10 gap changes by −11 meV when squeezed and by +12 meV when stretched, so dE/d ln V is 0.59 eV and dE/dP is −48.7 meV per GPa.", "The gap stays direct, so the least direct gap has nearly the same slope.", "A slope of under 1 eV in the volume is within the method's error, so even its sign is unsure."]}, "run_times": {"this_property": ["r²SCAN+rVV10 relaxation in a fixed cell, 8 runs (24 atoms, 75 k-points): from 16 s (2 steps) to 27 s (4 steps) on 16 vCPUs (AMD EPYC), summing to 2.7 min.", "r²SCAN+rVV10 single point with band energies, 3 runs (24 atoms, 18 k-points, bands at 33 k-points): 10 to 15 s each on 16 vCPUs (AMD EPYC), summing to 38 s.", "Together these used 54 vCPU-minutes."]}}